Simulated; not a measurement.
{"formula": "LaPdSbO6", "space_group": "P312", "property": "point defect", "of": {"defect": "Sb on Pd's site"}, "method": {"name": "DD-RSH-CAM supercell at one k-point, with the atoms held where r²SCAN left them after a search in PBEsol, and corrected for its size", "program": "Our DFT code for the hybrid's energies, with VASP 6.6.1 for the search and the defect's orbitals, our DFT code for the band gap and the permittivities, and pydefect 0.10.1 for the correction", "known_error": "This sort of defect wasn't checked systematically, but donors' levels deeper than 0.1 eV were 0.4 eV from measured ones on average, and anion vacancies' 0.2 eV. Those checks against measurement, and any on this hybrid's levels in the notes, took its energies from VASP, and weren't repeated with our DFT code's, which are used here."}, "notes": ["Charges from +1 to −1 were calculated, in a supercell of 72 atoms whose images lie 10.5 Å apart. There, at one mean-value k-point, away from Γ, VASP relaxed nine defect structures with PBEsol, and then, with r²SCAN, the best at each charge that the defect held. A relaxation stops, often at its first step in the second functional, once it is predicted to gain under 4 meV more in the first or 8 meV in the second, and that gain is counted. One that runs out of steps may have up to 50 meV left. The size correction (after Kumagai and Oba) uses a static permittivity of 12.9 to 15.3 by axis.", "Only the nearest neighbours are listed, so longer bonds may be left out.", "The remaining notes are on the crystal's structure and ground state.", "In our tests on compounds of Rh, Ir, Pd, Pt or Au with oxygen or a halogen, the gap in r²SCAN was typically 30 to 50% narrower than HSE06's, which may itself be too wide."], "caution": "Some of these results are doubtful; see the notes after them.", "values": {"host_band_gap_eV": 4.88, "stable_charges": [1, 0], "further_charges_may_be_stable": true, "transition_levels": [{"charges": "+1/0", "above_valence_band_eV": 3.34, "below_conduction_band_eV": 1.54}]}, "structure": {"cell": {"a": 5.232, "c": 5.237}, "sites": [["La", "1a", 0, 0, 0], ["Pd", "1d", "1/3", "2/3", 0.5], ["Sb", "1f", "2/3", "1/3", 0.5], ["O", "6l", 0.3673, 0.0014, 0.7107]], "relaxed_in": "r²SCAN", "starting_structure": "a calculated one, made by putting other elements into a structure from the Materials Project or the Crystallography Open Database and relaxing it with the learned potential PET-OMat"}, "ground_state": {"method": "r²SCAN", "program": "our DFT code", "energy_above_hull_meV_per_atom": 0, "magnetic_order": "none"}, "notes_on_the_results": {"notes": ["VASP then ran DD-RSH-CAM on two of the defect's structures and on the perfect cell, with the atoms held. Those are the states that were stable in r²SCAN or might become so, and the hybrid hasn't tested any other charge. The valence-band top is the perfect cell's highest level, moved by r²SCAN's step from its k-point to the true top, and the gap of 4.9 eV is DD-RSH-CAM's by our DFT code. These values leave out spin–orbit coupling, which narrows the ground state's gap by 0.05 eV. DD-RSH-CAM's share of exact exchange falls from 100% at short range to 20% at long range, which is the inverse of the crystal's electronic permittivity, and is half way between at 0.3 Å. Where a band edge is made of d levels whose shell isn't full, DD-RSH-CAM's gap can be far too wide: by 1 to 3 eV in the monoxides from MnO to NiO (Liu et al., 2020, J. Phys.: Condens. Matter 32, 015502). In our tests it is 0.7 eV too wide in TiO₂, whose shell is empty, and in LiCoO₂, whose cobalt has no moment, it is 6.5 eV where HSE06 gives 4.2. Our DFT code then ran each of VASP's DD-RSH-CAM supercells again, with its own PAW files, starting from VASP's spins, and sought no other spin. The hybrid's energies and forces, the potentials for its size corrections and the perfect cell's levels are all our DFT code's. VASP's runs give only the shapes and heights of the defect's orbitals, which decide whether a state counts, and the atoms' shares of the spin.", "As the Fermi level rises through the gap, the defect's charge goes from +1 to 0. (+1/0) lies 3.34 eV above the valence-band top and 1.54 eV below the conduction-band bottom. No negative state was found to be stable in the gap (but no starting structure put a second electron into the first one's distortion).", "Counting from the valence-band top, the study from r²SCAN's energies, in HSE06's gap of 3.6 eV, has (+1/0) at 2.52 eV. That puts (+1/0) 1.03 eV below HSE06's conduction-band bottom. That study's energy at a charge of 0 isn't plain r²SCAN's, whose self-interaction tends to spread a carrier. The trapped electron's energy is taken from its orbital, as calculated in the same structure without that carrier. That study's figures are by VASP.", "At a charge of +1, it has 6 O at 1.99 Å, where Pd had 6 O at 2.00 Å. At a charge of 0, with one unpaired electron and 66% of the atoms' spin on one Pd, it has 6 O at 1.99 Å, where Pd had 6 O at 2.00 Å.", "At a charge of 0, DD-RSH-CAM leaves a force of 0.7 eV/Å, net of any in the perfect cell, on an atom, so that state might gain up to some tenths of an eV by relaxing. With self-interaction taken out, the study in r²SCAN traps an electron 1.03 eV from the conduction-band bottom, at a charge of 0. Methods can differ by half an eV or more on such a carrier, even on one structure.", "At a charge of −1 the extra electrons spread widely from each of the search's usual starting structures that settled in PBEsol, whose conduction band lies too low. So three distorted starting structures were relaxed again at a k-point where that band lies 0.13 eV higher. None gave a settled structure with those electrons localised in the gap. A DX centre isn't ruled out."]}, "run_times": {"this_property": ["Our DFT code, r²SCAN DFPT permittivity and Born charges with their ground state (9 atoms, 5×5×5 k-mesh, further k-points of its own for the field's response): 7 s on 16 vCPUs (AMD EPYC).", "Our DFT code, RPA@r²SCAN dielectric matrix at one q-point with its ground state (9 atoms, 2×2×2 k-mesh, 1,114 empty bands, 150 eV screening cutoff): 14 s on 16 vCPUs (Intel Xeon).", "Our DFT code, DD-RSH-CAM single point (9 atoms, 81 k-points): 19 s on 16 vCPUs (Intel Xeon).", "Our DFT code, DD-RSH-CAM's screened stand-in single point with band energies (9 atoms, 81 k-points, bands at 7 k-points): 57 s on 16 vCPUs (Intel Xeon).", "Our DFT code, r²SCAN single point (9 atoms, 81 k-points): 6 s on 4 vCPUs (AMD EPYC).", "Our DFT code, HSE06 single point with band energies (9 atoms, 81 k-points, bands at 7 k-points): 1.8 min on 16 vCPUs (AMD EPYC).", "Our DFT code, r²SCAN single point with band energies (9 atoms, 6×6×6 k-mesh, bands at 4 k-points): 10 s on 4 vCPUs (AMD EPYC).", "Our DFT code, r²SCAN DFPT Γ-point phonons, permittivity and Born charges with their ground state (9 atoms, 5×5×5 k-mesh, further k-points of its own for the field's response): 99 s on 4 vCPUs (Intel Xeon Platinum 8259CL).", "pydefect, finite-size charge corrections, 14 runs: 2 to 4 s each on 4 vCPUs, summing to 33 s.", "Our DFT code, DD-RSH-CAM single point of a supercell, 3 runs (72 atoms, 1 k-point): from 8.5 min to 14 min (spin-polarised) on 4 vCPUs (Intel Xeon), summing to 35 min.", "Its runs, timed or not, include those on the perfect crystal, and the semilocal search for the defect's structures."]}}